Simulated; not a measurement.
{"formula": "CaCdGe", "space_group": "P-62m", "property": "relaxed structure and formation energy", "method": {"name": "r²SCAN", "program": "our DFT code", "known_error": "On alloys and other crystals with few anions or none in our tests, it missed measured formation enthalpies by 0.05 eV per atom and volumes by 1.5% on average. Its competing phases and elements may have used any of our builds. Put on one zero, their energies agreed within 0.13 meV per atom in nine of ten, but about one magnetic run in fifty ended in another state."}, "notes": ["A learned potential took the relaxation's first steps, and DFT finished it. No distortion of lower symmetry was looked for, except any that an order of spins or orbitals brings, so the crystal may be unstable against one.", "The hull is built from a list of measured and predicted phases of these elements, in the same method. Most of those were relaxed by a learned potential and then loosely by DFT, which in a few left the potential's cell as it was.", "The states at the Fermi level are averaged over about 0.1 eV.", "A label such as Ge1 counts that element's sites, in the structure's order.", "The formation energy is relative to fcc Ca, hcp Cd and diamond Ge."], "values": {"formation_energy_eV_per_atom": -0.576, "energy_above_hull_meV_per_atom": 0, "cohesive_energy_eV_per_atom": 2.92, "band_gap_eV": 0.0, "states_at_fermi_level_per_eV_per_atom": 0.04, "unenhanced_sommerfeld_coefficient_mJ_per_K2_per_mol_of_atoms": 0.1, "density_g_per_cm3": 5.43, "volume_Å3_per_atom": 22.96, "magnetic_order": "none", "dimensions_of_bonding": 3, "is_polar": false, "nearest_neighbours_Å": {"Cd–Ge": 2.77, "Ca–Ge": 3.06}, "neighbours": {"Ca": "5 Ge (1 at 3.06 and 4 at 3.13 Å), 6 Cd (2 at 3.27 and 4 at 3.48 Å) and 4 Ca at 3.79 Å", "Cd": "4 Ge (2 at 2.77 and 2 at 2.91 Å), 2 Cd at 3.22 Å and 6 Ca (2 at 3.27 and 4 at 3.48 Å)", "Ge1": "6 Cd at 2.91 Å and 3 Ca at 3.06 Å", "Ge2": "3 Cd at 2.77 Å and 6 Ca at 3.13 Å"}, "lowest_mixture_of_other_formulas": [{"formula": "CaGe", "space_group": "Cmcm", "share_of_atoms": 0.545, "formation_energy_eV_per_atom": -0.757, "structure_is_from": "the Materials Project"}, {"formula": "CaCd11", "space_group": "Pm-3m", "share_of_atoms": 0.364, "formation_energy_eV_per_atom": -0.139, "structure_is_by_analogy": true}, {"formula": "CaGe2", "space_group": "R-3m", "share_of_atoms": 0.091, "formation_energy_eV_per_atom": -0.56, "structure_is_from": "the Materials Project"}], "energy_above_that_mixture_meV_per_atom": -62}, "structure": {"cell": {"a": 7.305, "c": 4.472}, "sites": [["Ca", "3f", 0.4189, 0, 0], ["Cd", "3g", 0.7454, 0, 0.5], ["Ge", "1a", 0, 0, 0], ["Ge", "2d", "1/3", "2/3", 0.5]], "relaxed_in": "r²SCAN", "before_relaxation": {"source": "a calculated one from the Materials Project", "space_group": "P-62m", "cell": {"a": 7.314, "c": 4.479}, "sites": [["Ca", "3f", 0.4196, 0, 0], ["Cd", "3g", 0.7459, 0, 0.5], ["Ge", "1a", 0, 0, 0], ["Ge", "2d", "1/3", "2/3", 0.5]]}}, "repeats": [{"of": "relaxation and ground state", "report": ["VASP relaxed CaCdGe again in r²SCAN, from our DFT code's structure but with its own starting spins, with VASP's own PAW files and energies of the elements. Our DFT code's values are in brackets.", "It has space group P-62m, with a = 7.298 Å (7.305 Å), c = 4.471 Å (4.472 Å), and no atom shifted by more than 0.001 Å within the cell.", "Formation energy: −0.582 eV per atom (−0.576).", "Volume: 22.91 Å³ per atom (22.96).", "Gap: 0.00 eV (0.00)."], "run_times": {"this_calculation": ["The learned potential PET-OMat, finite-difference Hessian to precondition DFT's relaxation (9 atoms): 27 s on 4 vCPUs (AMD EPYC)."]}}], "notes_on_the_results": {"notes": ["Another structure of this formula, one built by analogy with a form of SrCdGe, in space group Pnma, lies 12 meV per atom above the crystal.", "The relaxed crystal is itself among the listed phases, one from the Materials Project, and the Materials Project or the COD lists a sample in its space group.", "No lower state came from starting with parallel spins.", "It has no gap, as the valence and conduction bands overlap, by at least 0.28 eV."]}, "run_times": {"relaxation_and_ground_state": ["Our DFT code, r²SCAN single point, 6 runs (9 atoms): from 9 s (200 k-points, light settings) to 19 s (539 k-points) on 4 vCPUs (AMD EPYC), summing to 94 s.", "Our DFT code, r²SCAN relaxation (9 atoms, 112 k-points, 5 steps): 17 s on 4 vCPUs (AMD EPYC).", "Our DFT code, r²SCAN single point with band energies, 2 runs (9 atoms, 324 k-points): 17 s (bands at 116 k-points) and 21 s (bands at 308 k-points) on 16 vCPUs.", "Our DFT code, r²SCAN single point with band energies, 2 runs (9 atoms, 324 k-points): 17 s (bands at 17 k-points) and 20 s (bands at 28 k-points) on 4 vCPUs (AMD EPYC).", "Together these used 20 vCPU-minutes."]}}